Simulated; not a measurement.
{"formula": "PNH2F2", "space_group": "P2_1/c", "property": "effective masses", "method": {"name": "r²SCAN+rVV10 without spin–orbit coupling or phonons, as the bare bands' conductivity masses, averaged over each edge's carriers at 300 K", "program": "The DFT code and BoltzTraP2 26.3.1", "known_error": "We have no test on crystals of molecules, whose masses depend strongly on the functional, and whose real carriers often hop as small polarons."}, "notes": ["A carrier's mass is the harmonic mean over directions.", "The distance to the next band is the least at one k-point, among the states within 0.1 eV of the edge.", "Coordinates of k are in the reciprocal axes of the conventional cell.", "The remaining notes are on the crystal's structure and ground state.", "In a crystal of molecules, the gap in r²SCAN+rVV10 was typically 35 to 45% narrower than by G₀W₀ in our tests."], "structure": {"cell": {"a": 5.133, "b": 12.223, "c": 4.73, "beta": 114.42}, "sites": [["P", "4e", 0.221, 0.0848, 0.3621], ["N", "4e", 0.0659, 0.6629, 0.2647], ["H", "4e", 0.0817, 0.7265, 0.4116], ["H", "4e", 0.255, 0.6243, 0.3178], ["F", "4e", 0.3055, 0.0846, 0.0665], ["F", "4e", 0.4551, 0.1755, 0.5447]], "relaxed_in": "r²SCAN+rVV10", "starting_structure": "a measured one from the Crystallography Open Database"}, "values": {"electron_mass_mₑ": 1.5, "electron_masses_by_direction_mₑ": {"at 16° from c": 1.0, "at 16° from the normal to the bc plane": 1.5, "along b": 3.1}, "electron_density_of_states_mass_mₑ": 2.4, "effective_density_of_conduction_states_at_300_K_per_cm3": 9.5e+19, "conduction_bottom_at": "near k = (0.08, 0.02, 0.45)", "distance_to_the_next_conduction_band_eV": 0.0, "hole_mass_mₑ": 2.3, "hole_masses_by_direction_mₑ": {"at 2° from a": 1.3, "along b": 2.8, "at 2° from the normal to the ab plane": 5.5}, "hole_density_of_states_mass_mₑ": 4.0, "effective_density_of_valence_states_at_300_K_per_cm3": 2e+20, "valence_top_at": "near k = (0.06, 0.02, −0.37)", "distance_to_the_next_valence_band_eV": 0.0}, "ground_state": {"method": "r²SCAN+rVV10", "program": "dft", "energy_above_hull_meV_per_atom": 130, "magnetic_order": "none"}, "notes_on_the_results": {"notes": ["The remaining notes are on the crystal's structure and ground state.", "Its volume ends 9% smaller than in the measured structure from which it began. The calculation leaves out thermal and zero-point expansion."]}, "run_times": {"this_property": ["r²SCAN+rVV10 single point with band energies, 6 runs (24 atoms, 48 k-points): from 6 s (bands at 72 k-points) to 27 s (bands at 81 k-points) on 16 vCPUs, summing to 1.7 min.", "r²SCAN+rVV10 single point with band energies (24 atoms, 48 k-points, bands at 2 k-points): 17 s on 4 vCPUs (Intel Xeon).", "BoltzTraP2, band interpolation and Boltzmann transport (24 atoms, 6 bands, 633 irreducible k-points): 26 s on 4 vCPUs (Intel Xeon).", "Together these used 30 vCPU-minutes."]}}